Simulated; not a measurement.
{"formula": "Sr5V3O12Br", "space_group": "P6_3/m", "property": "effective masses", "method": {"name": "r²SCAN without spin–orbit coupling or phonons, as the bare bands' conductivity masses, averaged over each edge's carriers at 300 K", "program": "The DFT code and BoltzTraP2 26.3.1"}, "notes": ["A carrier's mass is the harmonic mean over directions.", "The distance to the next band is the least at one k-point, among the states within 0.1 eV of the edge.", "Coordinates of k are in the reciprocal axes of the conventional cell.", "The remaining notes are on the crystal's structure and ground state.", "In our tests on thirteen oxides of pentavalent V, the gap in r²SCAN was from 13% narrower than the measured one to 30% wider, and more often wider."], "caution": "Some of these results are doubtful; see the notes after them.", "values": {"electron_mass_mₑ": 14, "electron_masses_by_direction_mₑ": {"in the ab plane": 21, "along c": 8.0}, "electron_density_of_states_mass_mₑ": 14, "effective_density_of_conduction_states_at_300_K_per_cm3": 1.3e+21, "conduction_bottom_at": "near k = (0, 0, 0.27)", "distance_to_the_next_conduction_band_eV": 0.0, "hole_mass_mₑ": 4.3, "hole_masses_by_direction_mₑ": {"in the ab plane": 10, "along c": 2.0}, "hole_density_of_states_mass_mₑ": 8.6, "effective_density_of_valence_states_at_300_K_per_cm3": 6.4e+20, "valence_top_at": "Γ", "distance_to_the_next_valence_band_eV": 0.0}, "structure": {"cell": {"a": 10.353, "c": 7.271}, "sites": [["Sr", "4f", "1/3", "2/3", 0.0035], ["Sr", "6h", 0.2611, 0.005, 0.25], ["V", "6h", 0.4103, 0.3744, 0.25], ["O", "6h", 0.1531, 0.6598, 0.25], ["O", "6h", 0.532, 0.1343, 0.25], ["O", "12i", 0.0964, 0.3568, 0.5627], ["Br", "2b", 0, 0, 0]], "relaxed_in": "r²SCAN", "starting_structure": "a calculated one from the Materials Project"}, "ground_state": {"method": "r²SCAN", "program": "dft", "energy_above_hull_meV_per_atom": 0, "magnetic_order": "none"}, "notes_on_the_results": {"notes": ["The conduction band comes within 0.02 eV of its bottom at Γ too."], "on_the_method": {"known_error": "We have no test on bands as narrow as its electrons' and holes', whose masses depend strongly on the functional, and whose real carriers often hop as small polarons."}}, "run_times": {"this_property": ["r²SCAN single point with band energies, 6 runs (42 atoms, 36 k-points): from 13 s (bands at 1 k-point) to 2.1 min (bands at 320 k-points) on 16 vCPUs (AMD EPYC), summing to 6.1 min.", "BoltzTraP2, band interpolation and Boltzmann transport (42 atoms, 25 bands, 277 irreducible k-points): 7 s on 4 vCPUs (AMD EPYC).", "Together these used 99 vCPU-minutes."]}}